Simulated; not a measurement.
{"series": "H beside an impurity on one Ga site of amorphous InGaZnO₄ (at Ga3) in a stack of amorphous Al₂O₃ on amorphous InGaZnO₄, by the impurity", "what_changes": "the impurity", "about": "These values are gathered from the members' own records, and the series may have further members that aren't given here. A pair of members is compared in the methods that have both. The methods disagree on it if two put it in opposite orders, each by more than any stated margin, and it's otherwise too close to tell if one is within that margin. Signs are counted likewise. A percentage is null where the mean size is within the margin. Agreement between methods doesn't show that they're right.", "quantities": [{"quantity": "the binding energy against the free atoms or radicals, in eV, with the Fermi level at mid-gap in amorphous InGaZnO₄", "methods_and_checks": ["Plane-wave PAW DFT, with waves that fade out about a cutoff of 510 eV and end at 561, the one k-point (¼, ¼, ¼) and 0.01 eV of Gaussian smearing. The meta-GGA r²SCAN and the screened hybrid HSE06 each relaxed all the atoms, at a fixed lattice. The learned potential PET-MAD proposed the forms. Each defect is in its lowest held charge, and a group such as OH is whole unless a note says otherwise. A layer's band edges are calculated apart, in the same functional on a k-mesh, and lined up by the potential at its inner atoms. They are the bulk material's, and lack a thin layer's confinement, though a monolayer's are those of the lone sheet. A crystal's have r²SCAN's shift from spin–orbit coupling, which nothing else has, and a glass's lie in the tails of its bands. Against 10 measured activation energies of H₂'s reaction with dangling bonds and of the H's loss, with zero-point terms, HSE06 was 0.35 eV off on average (16% of their size). That missed our marks, but beat predicting no change between like cases. The others' mean misses were: HISS 0.36 eV (17%), r²SCAN 0.39 eV (18%). At the Si and Ge of a channel, its barriers counted from H₂ in the gas were on average 0.33 eV too low (21%), and its energies to free an H atom 0.48 eV too high (18%). Some of the measured barriers count from H₂ dissolved in the oxide, which could move that first error by 0.1 eV (6%) either way. Those are all in Si, SiGe, SiC or SiO₂, and no other material's, passivant's or step's energy was checked. r²SCAN's anharmonic X–H stretches were on average 2.6% from 12 measured ones, some of them on free surfaces. That failed our check, as it did no better between like cases than predicting no change. Against 10 measured levels of dangling bonds at Si and SiC under SiO₂, HSE06 was 0.58 eV off on average (28% of the gap). That failed our check, as it did no better between like cases than predicting no change. On Si its +1/0 levels were on average 0.31 eV too low (28%), and its 0/−1 levels 0.13 eV too high (12%). Against 46 measured levels of main-group defects in bulk crystals, placed in the middle of such stacks' channels, HSE06 gave a value for 43, and was 0.13 eV off on average (7% of the gap). That missed our marks, but beat predicting no change between like cases. Against 24 measured levels of transition metals placed likewise, HSE06 was 0.18 eV off on average (13% of the gap). That passed our check. Against 9 measured levels in insulators, which are less surely assigned, HSE06 gave a value for 7, and was 0.54 eV off on average (8% of the insulator's calculated gap), mostly too low. That missed our marks, but beat predicting no change between like cases. Against 36 measured valence offsets at insulators, HSE06 was 0.73 eV off on average (36% of their size), mostly too low. That missed our marks, but beat predicting no change between like cases. HSE06's isotropic hyperfine couplings were a median of 22% from 9 measured ones. That missed our marks, but beat predicting no change between like cases. For amorphous Al₂O₃ on amorphous InGaZnO₄, the HSE06 barrier for holes from amorphous InGaZnO₄ into amorphous Al₂O₃, as a mean over its interfaces, is 1.21 eV (127%) under one laboratory's measurement, and has the opposite sign, so which side's band edge is the higher is probably wrong here."], "members": [{"member": "Al", "note": "At mid-gap HSE06 has the charge +2 when bare, and +1 with the passivant. Bare: In HSE06 these atoms have left their sites in the clean stack, by up to 1.8 Å: in charge +2, O138 and O266; in charge +1, O266. The energies and levels of such a charge include that rearrangement. Bare: In HSE06's charge +2 the stack's own anions have bonded to each other (O104–O138), which takes two holes. A level that makes such a bond may be the stack's own, and the search reaches it beside only some defects. With the passivant: In HSE06 these atoms have left their sites in the clean stack, by up to 1.8 Å: in charge +3, O138. The energies and levels of such a charge include that rearrangement. With the passivant: In HSE06's charge +3 the stack's own anions have bonded to each other (O104–O138), which takes two holes. A level that makes such a bond may be the stack's own, and the search reaches it beside only some defects.", "HSE06": 4.51, "HISS": 4.52, "r²SCAN": 4.36}, {"member": "Cu", "note": "Bare: In HSE06 these atoms have left their sites in the clean stack, by up to 1.8 Å: in charge +2 and +1, Zn41 and Zn44. The energies and levels of such a charge include that rearrangement. Bare: In charge +1 the atoms ended in different forms in HSE06 and r²SCAN, so part of their difference is one of structure. Bare: In HSE06's charge +2 the stack has rebonded well beyond the defect, and an atom over 5 Å away has moved by over 1 Å. Its energy and levels include that rearrangement. Bare: In HSE06's charge +2 the stack's own anions have bonded to each other (O138–O266), which takes two holes. A level that makes such a bond may be the stack's own, and the search reaches it beside only some defects. With the passivant: In HSE06 these atoms have left their sites in the clean stack, by up to 1.8 Å: in charge +3, Zn44; in charge +2, O266. The energies and levels of such a charge include that rearrangement. With the passivant: In charge +3 the atoms ended in different forms in HSE06 and r²SCAN, so part of their difference is one of structure. With the passivant: In HSE06's charge +3 the stack has rebonded well beyond the defect, and an atom over 5 Å away has moved by over 1 Å. Its energy and levels include that rearrangement. With the passivant: In HSE06's charge +3 and +2 the stack's own anions have bonded to each other (O138–O266), which takes two holes. A level that makes such a bond may be the stack's own, and the search reaches it beside only some defects.", "HSE06": 4.62, "HISS": 4.78, "r²SCAN": 4.25}, {"member": "Fe", "note": "At mid-gap HSE06 has the charge 0 when bare, and +1 with the passivant. With the passivant: In charge 0 the atoms ended in different forms in HSE06 and r²SCAN, so part of their difference is one of structure.", "HSE06": 4.74, "HISS": 4.86, "r²SCAN": 4.21}, {"member": "Ge", "note": "At mid-gap HSE06 has the charge +1 when bare, and +2 with the passivant.", "HSE06": 4.34, "HISS": 4.6, "r²SCAN": 3.96}, {"member": "Hf", "note": "At mid-gap HSE06 has the charge +1 when bare, and +2 with the passivant. Bare: In HSE06 these atoms have left their sites in the clean stack, by up to 2.3 Å: in charge +1, Hf271 and Zn41. The energies and levels of such a charge include that rearrangement. Bare: In HSE06's charge +1 the stack has rebonded well beyond the defect, and an atom over 5 Å away has moved by over 1 Å. Its energy and levels include that rearrangement. With the passivant: In HSE06 these atoms have left their sites in the clean stack, by up to 1.8 Å: in charge +2, In40. The energies and levels of such a charge include that rearrangement. With the passivant: In charge +2 the atoms ended in different forms in HSE06 and r²SCAN, so part of their difference is one of structure."}, {"member": "Mg", "note": "At mid-gap HSE06 has the charge +1 when bare, and 0 with the passivant. Bare: In HSE06 these atoms have left their sites in the clean stack, by up to 1.6 Å: in charge +1, O266. The energies and levels of such a charge include that rearrangement. Bare: In HSE06's charge +1 the stack's own anions have bonded to each other (O138–O266), which takes two holes. A level that makes such a bond may be the stack's own, and the search reaches it beside only some defects. With the passivant: In HSE06 these atoms have left their sites in the clean stack, by up to 1.6 Å: in charge +2 and +1, O266. The energies and levels of such a charge include that rearrangement. With the passivant: In HSE06's charge +2 the stack's own anions have bonded to each other (O138–O266), which takes two holes. A level that makes such a bond may be the stack's own, and the search reaches it beside only some defects.", "HSE06": 4.41, "HISS": 4.52, "r²SCAN": 4.66}, {"member": "Si", "note": "At mid-gap HSE06 has the charge +1 when bare, and +2 with the passivant.", "HSE06": 4.72, "HISS": 4.94, "r²SCAN": 4.42}, {"member": "Sn", "note": "At mid-gap HSE06 has the charge +1 when bare, and +2 with the passivant. With the passivant: In HSE06 these atoms have left their sites in the clean stack, by up to 1.8 Å: in charge +2, In40. The energies and levels of such a charge include that rearrangement.", "HSE06": 4.24, "HISS": 4.43, "r²SCAN": 3.86}, {"member": "Ti", "note": "At mid-gap HSE06 has the charge +1 when bare, and +2 with the passivant. Bare: In charge +1 the atoms ended in different forms in HSE06 and r²SCAN, so part of their difference is one of structure.", "HSE06": 4.18, "HISS": 4.34, "r²SCAN": 3.85}, {"member": "W", "note": "At mid-gap HSE06 has the charge +3 when bare, and +4 with the passivant.", "HSE06": 4.35, "HISS": 4.51, "r²SCAN": 3.94}]}, {"quantity": "the energy that passivation takes up, in eV, with atoms exchanged with their elements and the Fermi level at mid-gap in amorphous InGaZnO₄", "methods_and_checks": ["Plane-wave PAW DFT, with waves that fade out about a cutoff of 510 eV and end at 561, the one k-point (¼, ¼, ¼) and 0.01 eV of Gaussian smearing. The meta-GGA r²SCAN and the screened hybrid HSE06 each relaxed all the atoms, at a fixed lattice. The learned potential PET-MAD proposed the forms. Each defect is in its lowest held charge, and a group such as OH is whole unless a note says otherwise. A layer's band edges are calculated apart, in the same functional on a k-mesh, and lined up by the potential at its inner atoms. They are the bulk material's, and lack a thin layer's confinement, though a monolayer's are those of the lone sheet. A crystal's have r²SCAN's shift from spin–orbit coupling, which nothing else has, and a glass's lie in the tails of its bands. Against 10 measured activation energies of H₂'s reaction with dangling bonds and of the H's loss, with zero-point terms, HSE06 was 0.35 eV off on average (16% of their size). That missed our marks, but beat predicting no change between like cases. The others' mean misses were: HISS 0.36 eV (17%), r²SCAN 0.39 eV (18%). At the Si and Ge of a channel, its barriers counted from H₂ in the gas were on average 0.33 eV too low (21%), and its energies to free an H atom 0.48 eV too high (18%). Some of the measured barriers count from H₂ dissolved in the oxide, which could move that first error by 0.1 eV (6%) either way. Those are all in Si, SiGe, SiC or SiO₂, and no other material's, passivant's or step's energy was checked. r²SCAN's anharmonic X–H stretches were on average 2.6% from 12 measured ones, some of them on free surfaces. That failed our check, as it did no better between like cases than predicting no change. Against 10 measured levels of dangling bonds at Si and SiC under SiO₂, HSE06 was 0.58 eV off on average (28% of the gap). That failed our check, as it did no better between like cases than predicting no change. On Si its +1/0 levels were on average 0.31 eV too low (28%), and its 0/−1 levels 0.13 eV too high (12%). Against 46 measured levels of main-group defects in bulk crystals, placed in the middle of such stacks' channels, HSE06 gave a value for 43, and was 0.13 eV off on average (7% of the gap). That missed our marks, but beat predicting no change between like cases. Against 24 measured levels of transition metals placed likewise, HSE06 was 0.18 eV off on average (13% of the gap). That passed our check. Against 9 measured levels in insulators, which are less surely assigned, HSE06 gave a value for 7, and was 0.54 eV off on average (8% of the insulator's calculated gap), mostly too low. That missed our marks, but beat predicting no change between like cases. Against 36 measured valence offsets at insulators, HSE06 was 0.73 eV off on average (36% of their size), mostly too low. That missed our marks, but beat predicting no change between like cases. HSE06's isotropic hyperfine couplings were a median of 22% from 9 measured ones. That missed our marks, but beat predicting no change between like cases. For amorphous Al₂O₃ on amorphous InGaZnO₄, the HSE06 barrier for holes from amorphous InGaZnO₄ into amorphous Al₂O₃, as a mean over its interfaces, is 1.21 eV (127%) under one laboratory's measurement, and has the opposite sign, so which side's band edge is the higher is probably wrong here."], "members": [{"member": "Al", "note": "At mid-gap HSE06 has the charge +2 when bare, and +1 with the passivant. Bare: In HSE06 these atoms have left their sites in the clean stack, by up to 1.8 Å: in charge +2, O138 and O266; in charge +1, O266. The energies and levels of such a charge include that rearrangement. Bare: In HSE06's charge +2 the stack's own anions have bonded to each other (O104–O138), which takes two holes. A level that makes such a bond may be the stack's own, and the search reaches it beside only some defects. With the passivant: In HSE06 these atoms have left their sites in the clean stack, by up to 1.8 Å: in charge +3, O138. The energies and levels of such a charge include that rearrangement. With the passivant: In HSE06's charge +3 the stack's own anions have bonded to each other (O104–O138), which takes two holes. A level that makes such a bond may be the stack's own, and the search reaches it beside only some defects.", "HSE06": -2.25, "HISS": -2.26, "r²SCAN": -2.03}, {"member": "Cu", "note": "Bare: In HSE06 these atoms have left their sites in the clean stack, by up to 1.8 Å: in charge +2 and +1, Zn41 and Zn44. The energies and levels of such a charge include that rearrangement. Bare: In charge +1 the atoms ended in different forms in HSE06 and r²SCAN, so part of their difference is one of structure. Bare: In HSE06's charge +2 the stack has rebonded well beyond the defect, and an atom over 5 Å away has moved by over 1 Å. Its energy and levels include that rearrangement. Bare: In HSE06's charge +2 the stack's own anions have bonded to each other (O138–O266), which takes two holes. A level that makes such a bond may be the stack's own, and the search reaches it beside only some defects. With the passivant: In HSE06 these atoms have left their sites in the clean stack, by up to 1.8 Å: in charge +3, Zn44; in charge +2, O266. The energies and levels of such a charge include that rearrangement. With the passivant: In charge +3 the atoms ended in different forms in HSE06 and r²SCAN, so part of their difference is one of structure. With the passivant: In HSE06's charge +3 the stack has rebonded well beyond the defect, and an atom over 5 Å away has moved by over 1 Å. Its energy and levels include that rearrangement. With the passivant: In HSE06's charge +3 and +2 the stack's own anions have bonded to each other (O138–O266), which takes two holes. A level that makes such a bond may be the stack's own, and the search reaches it beside only some defects.", "HSE06": -2.36, "HISS": -2.52, "r²SCAN": -1.92}, {"member": "Fe", "note": "At mid-gap HSE06 has the charge 0 when bare, and +1 with the passivant. With the passivant: In charge 0 the atoms ended in different forms in HSE06 and r²SCAN, so part of their difference is one of structure.", "HSE06": -2.47, "HISS": -2.6, "r²SCAN": -1.88}, {"member": "Ge", "note": "At mid-gap HSE06 has the charge +1 when bare, and +2 with the passivant.", "HISS": -2.34}, {"member": "Hf", "note": "At mid-gap HSE06 has the charge +1 when bare, and +2 with the passivant. Bare: In HSE06 these atoms have left their sites in the clean stack, by up to 2.3 Å: in charge +1, Hf271 and Zn41. The energies and levels of such a charge include that rearrangement. Bare: In HSE06's charge +1 the stack has rebonded well beyond the defect, and an atom over 5 Å away has moved by over 1 Å. Its energy and levels include that rearrangement. With the passivant: In HSE06 these atoms have left their sites in the clean stack, by up to 1.8 Å: in charge +2, In40. The energies and levels of such a charge include that rearrangement. With the passivant: In charge +2 the atoms ended in different forms in HSE06 and r²SCAN, so part of their difference is one of structure."}, {"member": "Mg", "note": "At mid-gap HSE06 has the charge +1 when bare, and 0 with the passivant. Bare: In HSE06 these atoms have left their sites in the clean stack, by up to 1.6 Å: in charge +1, O266. The energies and levels of such a charge include that rearrangement. Bare: In HSE06's charge +1 the stack's own anions have bonded to each other (O138–O266), which takes two holes. A level that makes such a bond may be the stack's own, and the search reaches it beside only some defects. With the passivant: In HSE06 these atoms have left their sites in the clean stack, by up to 1.6 Å: in charge +2 and +1, O266. The energies and levels of such a charge include that rearrangement. With the passivant: In HSE06's charge +2 the stack's own anions have bonded to each other (O138–O266), which takes two holes. A level that makes such a bond may be the stack's own, and the search reaches it beside only some defects.", "HSE06": -2.15, "HISS": -2.26, "r²SCAN": -2.32}, {"member": "Si", "note": "At mid-gap HSE06 has the charge +1 when bare, and +2 with the passivant.", "HSE06": -2.45, "HISS": -2.68}, {"member": "Sn", "note": "At mid-gap HSE06 has the charge +1 when bare, and +2 with the passivant. With the passivant: In HSE06 these atoms have left their sites in the clean stack, by up to 1.8 Å: in charge +2, In40. The energies and levels of such a charge include that rearrangement.", "HSE06": -1.97, "HISS": -2.16, "r²SCAN": -1.53}, {"member": "Ti", "note": "At mid-gap HSE06 has the charge +1 when bare, and +2 with the passivant. Bare: In charge +1 the atoms ended in different forms in HSE06 and r²SCAN, so part of their difference is one of structure.", "HSE06": -1.91}, {"member": "W", "note": "At mid-gap HSE06 has the charge +3 when bare, and +4 with the passivant.", "HSE06": -2.09, "HISS": -2.25, "r²SCAN": -1.61}]}, {"quantity": "the level +2/+1 with the passivant, in eV over the valence edge of amorphous InGaZnO₄", "methods_and_checks": ["Plane-wave PAW DFT, with waves that fade out about a cutoff of 510 eV and end at 561, the one k-point (¼, ¼, ¼) and 0.01 eV of Gaussian smearing. The meta-GGA r²SCAN and the screened hybrid HSE06 each relaxed all the atoms, at a fixed lattice. The learned potential PET-MAD proposed the forms. Each defect is in its lowest held charge, and a group such as OH is whole unless a note says otherwise. A layer's band edges are calculated apart, in the same functional on a k-mesh, and lined up by the potential at its inner atoms. They are the bulk material's, and lack a thin layer's confinement, though a monolayer's are those of the lone sheet. A crystal's have r²SCAN's shift from spin–orbit coupling, which nothing else has, and a glass's lie in the tails of its bands. Against 10 measured activation energies of H₂'s reaction with dangling bonds and of the H's loss, with zero-point terms, HSE06 was 0.35 eV off on average (16% of their size). That missed our marks, but beat predicting no change between like cases. The others' mean misses were: HISS 0.36 eV (17%), r²SCAN 0.39 eV (18%). At the Si and Ge of a channel, its barriers counted from H₂ in the gas were on average 0.33 eV too low (21%), and its energies to free an H atom 0.48 eV too high (18%). Some of the measured barriers count from H₂ dissolved in the oxide, which could move that first error by 0.1 eV (6%) either way. Those are all in Si, SiGe, SiC or SiO₂, and no other material's, passivant's or step's energy was checked. r²SCAN's anharmonic X–H stretches were on average 2.6% from 12 measured ones, some of them on free surfaces. That failed our check, as it did no better between like cases than predicting no change. Against 10 measured levels of dangling bonds at Si and SiC under SiO₂, HSE06 was 0.58 eV off on average (28% of the gap). That failed our check, as it did no better between like cases than predicting no change. On Si its +1/0 levels were on average 0.31 eV too low (28%), and its 0/−1 levels 0.13 eV too high (12%). Against 46 measured levels of main-group defects in bulk crystals, placed in the middle of such stacks' channels, HSE06 gave a value for 43, and was 0.13 eV off on average (7% of the gap). That missed our marks, but beat predicting no change between like cases. Against 24 measured levels of transition metals placed likewise, HSE06 was 0.18 eV off on average (13% of the gap). That passed our check. Against 9 measured levels in insulators, which are less surely assigned, HSE06 gave a value for 7, and was 0.54 eV off on average (8% of the insulator's calculated gap), mostly too low. That missed our marks, but beat predicting no change between like cases. Against 36 measured valence offsets at insulators, HSE06 was 0.73 eV off on average (36% of their size), mostly too low. That missed our marks, but beat predicting no change between like cases. HSE06's isotropic hyperfine couplings were a median of 22% from 9 measured ones. That missed our marks, but beat predicting no change between like cases. For amorphous Al₂O₃ on amorphous InGaZnO₄, the HSE06 barrier for holes from amorphous InGaZnO₄ into amorphous Al₂O₃, as a mean over its interfaces, is 1.21 eV (127%) under one laboratory's measurement, and has the opposite sign, so which side's band edge is the higher is probably wrong here."], "members": [{"member": "Cu", "note": "Bare: In HSE06 these atoms have left their sites in the clean stack, by up to 1.8 Å: in charge +2 and +1, Zn41 and Zn44. The energies and levels of such a charge include that rearrangement. Bare: In charge +1 the atoms ended in different forms in HSE06 and r²SCAN, so part of their difference is one of structure. Bare: In HSE06's charge +2 the stack has rebonded well beyond the defect, and an atom over 5 Å away has moved by over 1 Å. Its energy and levels include that rearrangement. Bare: In HSE06's charge +2 the stack's own anions have bonded to each other (O138–O266), which takes two holes. A level that makes such a bond may be the stack's own, and the search reaches it beside only some defects. With the passivant: In HSE06 these atoms have left their sites in the clean stack, by up to 1.8 Å: in charge +3, Zn44; in charge +2, O266. The energies and levels of such a charge include that rearrangement. With the passivant: In charge +3 the atoms ended in different forms in HSE06 and r²SCAN, so part of their difference is one of structure. With the passivant: In HSE06's charge +3 the stack has rebonded well beyond the defect, and an atom over 5 Å away has moved by over 1 Å. Its energy and levels include that rearrangement. With the passivant: In HSE06's charge +3 and +2 the stack's own anions have bonded to each other (O138–O266), which takes two holes. A level that makes such a bond may be the stack's own, and the search reaches it beside only some defects.", "HSE06": 0.72, "HISS": 1.38, "TASK": -0.72, "r²SCAN": -0.7}, {"member": "Fe", "note": "With the passivant: In charge 0 the atoms ended in different forms in HSE06 and r²SCAN, so part of their difference is one of structure.", "HSE06": 0.94, "HISS": 1.08, "TASK": 0.14, "r²SCAN": 0.66}, {"member": "Mg", "note": "In HSE06 these two charges are never the lowest together. Bare: In HSE06 these atoms have left their sites in the clean stack, by up to 1.6 Å: in charge +1, O266. The energies and levels of such a charge include that rearrangement. Bare: In HSE06's charge +1 the stack's own anions have bonded to each other (O138–O266), which takes two holes. A level that makes such a bond may be the stack's own, and the search reaches it beside only some defects. With the passivant: In HSE06 these atoms have left their sites in the clean stack, by up to 1.6 Å: in charge +2 and +1, O266. The energies and levels of such a charge include that rearrangement. With the passivant: In HSE06's charge +2 the stack's own anions have bonded to each other (O138–O266), which takes two holes. A level that makes such a bond may be the stack's own, and the search reaches it beside only some defects.", "HSE06": 1.92, "HISS": 2.48, "TASK": 0.63, "r²SCAN": 0.82}], "agreement": {"margin": 0.05, "HISS against HSE06": {"on_each_member's_sign": {"agree": 3, "disagree": 0}, "on_each_pair's_order": {"agree": 2, "disagree": 1}, "mean_difference": 0.453, "mean_absolute_difference_as_percent_of_the_mean_size": 38.0, "mean_absolute_difference_in_changes_between_members_as_percent_of_their_mean_size": 43.3}, "TASK against HSE06": {"on_each_member's_sign": {"agree": 2, "disagree": 1}, "on_each_pair's_order": {"agree": 3, "disagree": 0}, "mean_difference": -1.18, "mean_absolute_difference_as_percent_of_the_mean_size": 98.6, "mean_absolute_difference_in_changes_between_members_as_percent_of_their_mean_size": 53.3}, "r²SCAN against HSE06": {"on_each_member's_sign": {"agree": 2, "disagree": 1}, "on_each_pair's_order": {"agree": 3, "disagree": 0}, "mean_difference": -0.933, "mean_absolute_difference_as_percent_of_the_mean_size": 78.2, "mean_absolute_difference_in_changes_between_members_as_percent_of_their_mean_size": 95.0}}}, {"quantity": "the level +1/0 with the passivant, in eV over the valence edge of amorphous InGaZnO₄", "methods_and_checks": ["Plane-wave PAW DFT, with waves that fade out about a cutoff of 510 eV and end at 561, the one k-point (¼, ¼, ¼) and 0.01 eV of Gaussian smearing. The meta-GGA r²SCAN and the screened hybrid HSE06 each relaxed all the atoms, at a fixed lattice. The learned potential PET-MAD proposed the forms. Each defect is in its lowest held charge, and a group such as OH is whole unless a note says otherwise. A layer's band edges are calculated apart, in the same functional on a k-mesh, and lined up by the potential at its inner atoms. They are the bulk material's, and lack a thin layer's confinement, though a monolayer's are those of the lone sheet. A crystal's have r²SCAN's shift from spin–orbit coupling, which nothing else has, and a glass's lie in the tails of its bands. Against 10 measured activation energies of H₂'s reaction with dangling bonds and of the H's loss, with zero-point terms, HSE06 was 0.35 eV off on average (16% of their size). That missed our marks, but beat predicting no change between like cases. The others' mean misses were: HISS 0.36 eV (17%), r²SCAN 0.39 eV (18%). At the Si and Ge of a channel, its barriers counted from H₂ in the gas were on average 0.33 eV too low (21%), and its energies to free an H atom 0.48 eV too high (18%). Some of the measured barriers count from H₂ dissolved in the oxide, which could move that first error by 0.1 eV (6%) either way. Those are all in Si, SiGe, SiC or SiO₂, and no other material's, passivant's or step's energy was checked. r²SCAN's anharmonic X–H stretches were on average 2.6% from 12 measured ones, some of them on free surfaces. That failed our check, as it did no better between like cases than predicting no change. Against 10 measured levels of dangling bonds at Si and SiC under SiO₂, HSE06 was 0.58 eV off on average (28% of the gap). That failed our check, as it did no better between like cases than predicting no change. On Si its +1/0 levels were on average 0.31 eV too low (28%), and its 0/−1 levels 0.13 eV too high (12%). Against 46 measured levels of main-group defects in bulk crystals, placed in the middle of such stacks' channels, HSE06 gave a value for 43, and was 0.13 eV off on average (7% of the gap). That missed our marks, but beat predicting no change between like cases. Against 24 measured levels of transition metals placed likewise, HSE06 was 0.18 eV off on average (13% of the gap). That passed our check. Against 9 measured levels in insulators, which are less surely assigned, HSE06 gave a value for 7, and was 0.54 eV off on average (8% of the insulator's calculated gap), mostly too low. That missed our marks, but beat predicting no change between like cases. Against 36 measured valence offsets at insulators, HSE06 was 0.73 eV off on average (36% of their size), mostly too low. That missed our marks, but beat predicting no change between like cases. HSE06's isotropic hyperfine couplings were a median of 22% from 9 measured ones. That missed our marks, but beat predicting no change between like cases. For amorphous Al₂O₃ on amorphous InGaZnO₄, the HSE06 barrier for holes from amorphous InGaZnO₄ into amorphous Al₂O₃, as a mean over its interfaces, is 1.21 eV (127%) under one laboratory's measurement, and has the opposite sign, so which side's band edge is the higher is probably wrong here."], "members": [{"member": "Cu", "note": "Bare: In HSE06 these atoms have left their sites in the clean stack, by up to 1.8 Å: in charge +2 and +1, Zn41 and Zn44. The energies and levels of such a charge include that rearrangement. Bare: In charge +1 the atoms ended in different forms in HSE06 and r²SCAN, so part of their difference is one of structure. Bare: In HSE06's charge +2 the stack has rebonded well beyond the defect, and an atom over 5 Å away has moved by over 1 Å. Its energy and levels include that rearrangement. Bare: In HSE06's charge +2 the stack's own anions have bonded to each other (O138–O266), which takes two holes. A level that makes such a bond may be the stack's own, and the search reaches it beside only some defects. With the passivant: In HSE06 these atoms have left their sites in the clean stack, by up to 1.8 Å: in charge +3, Zn44; in charge +2, O266. The energies and levels of such a charge include that rearrangement. With the passivant: In charge +3 the atoms ended in different forms in HSE06 and r²SCAN, so part of their difference is one of structure. With the passivant: In HSE06's charge +3 the stack has rebonded well beyond the defect, and an atom over 5 Å away has moved by over 1 Å. Its energy and levels include that rearrangement. With the passivant: In HSE06's charge +3 and +2 the stack's own anions have bonded to each other (O138–O266), which takes two holes. A level that makes such a bond may be the stack's own, and the search reaches it beside only some defects.", "HSE06": 0.9, "HISS": 1.19, "TASK": -0.14, "r²SCAN": 0.37}, {"member": "Fe", "note": "With the passivant: In charge 0 the atoms ended in different forms in HSE06 and r²SCAN, so part of their difference is one of structure.", "HSE06": 3.02, "HISS": 3.25, "TASK": 2.7, "r²SCAN": 2.87}, {"member": "Mg", "note": "In HSE06 these two charges are never the lowest together. Bare: In HSE06 these atoms have left their sites in the clean stack, by up to 1.6 Å: in charge +1, O266. The energies and levels of such a charge include that rearrangement. Bare: In HSE06's charge +1 the stack's own anions have bonded to each other (O138–O266), which takes two holes. A level that makes such a bond may be the stack's own, and the search reaches it beside only some defects. With the passivant: In HSE06 these atoms have left their sites in the clean stack, by up to 1.6 Å: in charge +2 and +1, O266. The energies and levels of such a charge include that rearrangement. With the passivant: In HSE06's charge +2 the stack's own anions have bonded to each other (O138–O266), which takes two holes. A level that makes such a bond may be the stack's own, and the search reaches it beside only some defects.", "HSE06": 0.65, "HISS": 1.23, "TASK": -0.74, "r²SCAN": -0.26}], "agreement": {"margin": 0.05, "HISS against HSE06": {"on_each_member's_sign": {"agree": 3, "disagree": 0}, "on_each_pair's_order": {"agree": 2, "disagree": 0, "too_close_to_tell": 1}, "mean_difference": 0.367, "mean_absolute_difference_as_percent_of_the_mean_size": 24.1, "mean_absolute_difference_in_changes_between_members_as_percent_of_their_mean_size": 14.8}, "TASK against HSE06": {"on_each_member's_sign": {"agree": 1, "disagree": 2}, "on_each_pair's_order": {"agree": 3, "disagree": 0}, "mean_difference": -0.917, "mean_absolute_difference_as_percent_of_the_mean_size": 60.2, "mean_absolute_difference_in_changes_between_members_as_percent_of_their_mean_size": 45.1}, "r²SCAN against HSE06": {"on_each_member's_sign": {"agree": 2, "disagree": 1}, "on_each_pair's_order": {"agree": 3, "disagree": 0}, "mean_difference": -0.53, "mean_absolute_difference_as_percent_of_the_mean_size": 34.8, "mean_absolute_difference_in_changes_between_members_as_percent_of_their_mean_size": 32.1}}}, {"quantity": "the level +2/0 with the passivant, in eV over the valence edge of amorphous InGaZnO₄", "methods_and_checks": ["Plane-wave PAW DFT, with waves that fade out about a cutoff of 510 eV and end at 561, the one k-point (¼, ¼, ¼) and 0.01 eV of Gaussian smearing. The meta-GGA r²SCAN and the screened hybrid HSE06 each relaxed all the atoms, at a fixed lattice. The learned potential PET-MAD proposed the forms. Each defect is in its lowest held charge, and a group such as OH is whole unless a note says otherwise. A layer's band edges are calculated apart, in the same functional on a k-mesh, and lined up by the potential at its inner atoms. They are the bulk material's, and lack a thin layer's confinement, though a monolayer's are those of the lone sheet. A crystal's have r²SCAN's shift from spin–orbit coupling, which nothing else has, and a glass's lie in the tails of its bands. Against 10 measured activation energies of H₂'s reaction with dangling bonds and of the H's loss, with zero-point terms, HSE06 was 0.35 eV off on average (16% of their size). That missed our marks, but beat predicting no change between like cases. The others' mean misses were: HISS 0.36 eV (17%), r²SCAN 0.39 eV (18%). At the Si and Ge of a channel, its barriers counted from H₂ in the gas were on average 0.33 eV too low (21%), and its energies to free an H atom 0.48 eV too high (18%). Some of the measured barriers count from H₂ dissolved in the oxide, which could move that first error by 0.1 eV (6%) either way. Those are all in Si, SiGe, SiC or SiO₂, and no other material's, passivant's or step's energy was checked. r²SCAN's anharmonic X–H stretches were on average 2.6% from 12 measured ones, some of them on free surfaces. That failed our check, as it did no better between like cases than predicting no change. Against 10 measured levels of dangling bonds at Si and SiC under SiO₂, HSE06 was 0.58 eV off on average (28% of the gap). That failed our check, as it did no better between like cases than predicting no change. On Si its +1/0 levels were on average 0.31 eV too low (28%), and its 0/−1 levels 0.13 eV too high (12%). Against 46 measured levels of main-group defects in bulk crystals, placed in the middle of such stacks' channels, HSE06 gave a value for 43, and was 0.13 eV off on average (7% of the gap). That missed our marks, but beat predicting no change between like cases. Against 24 measured levels of transition metals placed likewise, HSE06 was 0.18 eV off on average (13% of the gap). That passed our check. Against 9 measured levels in insulators, which are less surely assigned, HSE06 gave a value for 7, and was 0.54 eV off on average (8% of the insulator's calculated gap), mostly too low. That missed our marks, but beat predicting no change between like cases. Against 36 measured valence offsets at insulators, HSE06 was 0.73 eV off on average (36% of their size), mostly too low. That missed our marks, but beat predicting no change between like cases. HSE06's isotropic hyperfine couplings were a median of 22% from 9 measured ones. That missed our marks, but beat predicting no change between like cases. For amorphous Al₂O₃ on amorphous InGaZnO₄, the HSE06 barrier for holes from amorphous InGaZnO₄ into amorphous Al₂O₃, as a mean over its interfaces, is 1.21 eV (127%) under one laboratory's measurement, and has the opposite sign, so which side's band edge is the higher is probably wrong here."], "members": [{"member": "Hf", "note": "Bare: In HSE06 these atoms have left their sites in the clean stack, by up to 2.3 Å: in charge +1, Hf271 and Zn41. The energies and levels of such a charge include that rearrangement. Bare: In HSE06's charge +1 the stack has rebonded well beyond the defect, and an atom over 5 Å away has moved by over 1 Å. Its energy and levels include that rearrangement. With the passivant: In HSE06 these atoms have left their sites in the clean stack, by up to 1.8 Å: in charge +2, In40. The energies and levels of such a charge include that rearrangement. With the passivant: In charge +2 the atoms ended in different forms in HSE06 and r²SCAN, so part of their difference is one of structure.", "HSE06": 3.37, "HISS": 3.91, "TASK": 2.31, "r²SCAN": 2.4}, {"member": "Mg", "note": "Bare: In HSE06 these atoms have left their sites in the clean stack, by up to 1.6 Å: in charge +1, O266. The energies and levels of such a charge include that rearrangement. Bare: In HSE06's charge +1 the stack's own anions have bonded to each other (O138–O266), which takes two holes. A level that makes such a bond may be the stack's own, and the search reaches it beside only some defects. With the passivant: In HSE06 these atoms have left their sites in the clean stack, by up to 1.6 Å: in charge +2 and +1, O266. The energies and levels of such a charge include that rearrangement. With the passivant: In HSE06's charge +2 the stack's own anions have bonded to each other (O138–O266), which takes two holes. A level that makes such a bond may be the stack's own, and the search reaches it beside only some defects.", "HSE06": 1.29, "HISS": 1.86, "TASK": -0.06, "r²SCAN": 0.28}, {"member": "Sn", "note": "With the passivant: In HSE06 these atoms have left their sites in the clean stack, by up to 1.8 Å: in charge +2, In40. The energies and levels of such a charge include that rearrangement.", "HSE06": 3.41, "HISS": 4.04, "TASK": 2.3}]}]}